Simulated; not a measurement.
{"formula": "La4AgZn3", "space_group": "P4/mmm", "property": "orbital make-up of the electronic states", "method": {"name": "r²SCAN, with Löwdin's projections of the states", "program": "our DFT code", "known_error": "In our tests on 61 crystals, our DFT code and VASP agreed within 0.05 eV on a centre and 1 point on a share nine times in ten, but another choice of orbitals often changes a share by 10 to 60% of itself, and typically moves a centre by 0.1 eV, or by 0.3 for an early metal's d and 0.7 for a metal's p."}, "notes": ["Our DFT code projects the states on free atoms' orbitals, made orthogonal by Löwdin's method, and our own script averages over energy, so counts and shares are approximate.", "A shell's centre is the mean energy of the middle 80% of its filled states, over all its element's atoms, and its marks are the means around their 10% and 90% points. Its count includes its share of the bonds, so a formally empty shell has one too.", "In our tests against measurement (in arXiv:1505.05245 and arXiv:2007.11150), r²SCAN put the d states of Zn and Cd 1.6 to 3.2 eV too high.", "Energies are from the Fermi level, and states are counted down to −12 eV, or −17 for La 5d and Zn 3d. A shell may have gaps between its marks, so its centre is a mean and needn't be a level. Weight in a distant band can pull a mark far out, and the centre too.", "Densities of states are of both spins, and are converged to about 5%, except beside narrow peaks and in dips. Those at the Fermi level are averaged over about 0.1 eV, so beside a steep edge they take in its tail.", "The rest of the states lies in shells that aren't named, such as most elements' outer s, or in no orbital, as between the atoms. Most metals' empty p shells aren't projected on, so their neighbours' counts and shares take in part of that weight.", "The d shell of La is wide enough to take in part of the neighbours' states, so its weight in the filled states and at the Fermi level can be too high.", "The f shell of La is empty in the free atom, so its count is mixed in from other states, and its weight in the filled states and at the Fermi level depends much on the projection."], "caution": "The crystal's structure or ground state is in some doubt; see the notes after the results.", "structure": {"cell": {"a": 3.77, "c": 15.061}, "sites": [["La", "2g", 0, 0, 0.1306], ["La", "2g", 0, 0, 0.3764], ["Ag", "1c", 0.5, 0.5, 0], ["Zn", "1d", 0.5, 0.5, 0.5], ["Zn", "2h", 0.5, 0.5, 0.2537]], "relaxed_in": "r²SCAN", "starting_structure": "a calculated one from the Alexandria database"}, "values": {"filled_shells": {"La 5d": {"electrons_per_atom": 2.6, "centre_eV": -1.56, "lower_mark_eV": -4.4, "upper_mark_eV": -0.2}, "La 4f": {"electrons_per_atom": 0.2, "centre_eV": -1.05, "lower_mark_eV": -4.4, "upper_mark_eV": -0.1}, "Ag 4d": {"electrons_per_atom": 9.7, "centre_eV": -5.04, "lower_mark_eV": -5.2, "upper_mark_eV": -4.7}, "Zn 3d": {"electrons_per_atom": 9.9, "centre_eV": -7.15, "lower_mark_eV": -7.2, "upper_mark_eV": -7.1}}, "states_at_the_fermi_level_per_eV_per_atom": 0.91, "mean_states_per_eV_per_atom_in_ranges_from_the_fermi_level": {"−1.5 to 0 eV": 0.8, "−0.3 to 0 eV": 0.91, "0 to 0.3 eV": 0.9, "0 to 1.5 eV": 1.08}, "shares_at_the_fermi_level_percent": {"La 5d": 76, "La 4f": 6, "Ag 4d": 1, "Zn 3d": 1, "the rest": 16}, "states_at_the_fermi_level_per_eV_per_atom_of_its_element": {"La 5d": 1.39, "La 4f": 0.12, "Ag 4d": 0.067, "Zn 3d": 0.02}}, "ground_state": {"method": "r²SCAN", "program": "our DFT code", "energy_above_hull_meV_per_atom": 0, "magnetic_order": "ferromagnetic", "kind_of_order_is_decided_in_this_method": false}, "notes_on_the_results": {"notes": ["Within 1.5 eV of the Fermi level the density of states, per eV and atom and averaged over about 0.1 eV, is highest (1.84) at +1.25 eV. Within 1.5 eV of the Fermi level it is lowest (0.48) at the lower end of that range.", "The remaining notes are on the crystal's structure and ground state.", "The magnetic order is undecided, since the lowest states are too close to rank with confidence. DFT often gives a metal weak moments that the real one lacks, so this one's may not be real."]}, "run_times": {"this_property": ["Our DFT code, r²SCAN single point with density of states, 2 runs (8 atoms, 1,445-point k-mesh for the density of states, spin-polarised): 40 s (300 k-points) and 70 s (784 k-points) on 16 vCPUs (AMD EPYC)."]}}